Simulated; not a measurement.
{"formula": "BaCu2MnCl8", "space_group": "C2/m", "property": "relaxed structure and formation energy", "method": {"name": "r²SCAN+U+rVV10 (U = 3 eV on Cu and 1.7 eV on Mn)", "program": "dft", "known_error": "On oxides, oxysalts and halides of mono- and divalent Cu in our tests, each left out of the fit of its elements' energies, it missed measured formation enthalpies by 0.02 eV per atom on average. Its competing phases and elements may have used any of our builds. Put on one zero, their energies agreed within 0.13 meV per atom in nine of ten, but about one magnetic run in fifty ended in another state."}, "notes": ["A learned potential took the relaxation's first steps, and DFT finished it. No distortion of lower symmetry was looked for, except any that an order of spins or orbitals brings, so the crystal may be unstable against one.", "The hull is built from a list of measured and predicted phases of these elements, in the same method. Most of those were relaxed by a learned potential and then loosely by DFT, which in a few left the potential's cell as it was.", "The energies of the metals with a U, and of O₂, F₂ and Cl₂, each have a shift that is fitted to measured formation enthalpies.", "A label such as Cl1 counts that element's sites, in the structure's order.", "The formation energy is relative to bcc Ba, Cu's fitted energy, Mn's fitted energy and Cl₂'s fitted energy.", "Our list of phases has no other structure of this formula, so none was compared.", "In our tests on five chlorides and bromides, the gap in r²SCAN with a U was up to 1.5 eV too narrow.", "r²SCAN+U+rVV10 can choose the wrong magnetic order, or give one to a crystal that really has none.", "Where Cu is beyond divalent, the gap and the moments can be false: r²SCAN with a U gave both to LaCuO₃, whose films are paramagnetic metals (Wang et al., arXiv:2504.07369, 2025)."], "caution": "Some of these results are doubtful; see the notes after them.", "values": {"formation_energy_eV_per_atom": -1.43, "energy_above_hull_meV_per_atom": 94, "band_gap_eV": 0.42, "gap_is_direct": false, "least_direct_gap_eV": 0.49, "density_g_per_cm3": 3.28, "volume_Å3_per_atom": 25.4, "magnetic_order": "ferrimagnetic", "kind_of_order_is_decided_in_this_method": false, "net_moment_μB_per_formula_unit": 3.0, "dimensions_of_bonding": 3, "is_polar": false, "nearest_neighbours_Å": {"Cu–Cl": 2.19, "Mn–Cl": 2.44, "Ba–Cl": 3.06}, "neighbours": {"Ba": "6 Cl (2 at 3.06 and 4 at 3.12 Å) [4 more Cl at 3.96 Å]", "Cu": "4 Cl (1 at 2.19, 1 at 2.21 and 2 at 2.31 Å) [CuCl₄, with angles of 99, 100, 113 and 144°]", "Mn": "6 Cl (2 at 2.44 and 4 at 2.54 Å) [MnCl₆ octahedron, angles 82 to 98°]", "Cl1": "1 Cu at 2.19 Å and 1 Mn at 2.44 Å (Cu–Cl–Mn 114°)", "Cl2": "1 Cu at 2.21 Å and 1 Ba at 3.06 Å", "Cl3": "1 Cu at 2.31 Å, 1 Mn at 2.54 Å (Cu–Cl–Mn 127°) and 1 Ba at 3.12 Å"}, "shortest_distances_of_other_pairs_Å": {"Cu–Mn": 3.88}, "lowest_mixture_of_other_formulas": [{"formula": "CuCl2", "space_group": "C2/m", "share_of_atoms": 0.5, "formation_energy_eV_per_atom": -0.754, "structure_is_from": "the Materials Project"}, {"formula": "BaCl2", "space_group": "Pnma", "share_of_atoms": 0.25, "formation_energy_eV_per_atom": -2.955, "structure_is_from": "the Materials Project"}, {"formula": "MnCl2", "space_group": "R-3m", "share_of_atoms": 0.25, "formation_energy_eV_per_atom": -1.635, "structure_is_from": "the Materials Project"}], "energy_above_that_mixture_meV_per_atom": 94}, "structure": {"cell": {"a": 9.332, "b": 7.193, "c": 9.092, "beta": 92.4}, "sites": [["Ba", "2a", 0, 0, 0], ["Cu", "4i", 0.3643, 0, 0.7214], ["Mn", "2c", 0, 0, 0.5], ["Cl", "4i", 0.2617, 0, 0.5004], ["Cl", "4i", 0.3243, 0, 0.9596], ["Cl", "8j", 0.001, 0.2327, 0.7102]], "relaxed_in": "r²SCAN+U+rVV10 (U = 3 eV on Cu and 1.7 eV on Mn)", "before_relaxation": {"source": "a calculated one from the Alexandria database", "space_group": "C2/m", "cell": {"a": 9.964, "b": 7.033, "c": 8.925, "beta": 91.69}, "sites": [["Ba", "2a", 0, 0, 0], ["Cu", "4i", 0.3575, 0, 0.7146], ["Mn", "2c", 0, 0, 0.5], ["Cl", "4i", 0.2316, 0, 0.5024], ["Cl", "4i", 0.3125, 0, 0.9587], ["Cl", "8j", 0.0013, 0.2365, 0.6927]]}}, "notes_on_the_results": {"notes": ["Through its 6 Cl, Ba shares edges with 2 Mn, and corners with 6 Cu. Through its 4 Cl, Cu shares corners with 3 Ba and 3 Mn. Through its 6 Cl, Mn shares edges with 2 Ba, and corners with 6 Cu.", "The magnetic order is undecided, since the lowest states are too close to rank with confidence.", "Occupations of the d shells' natural orbitals, out of 1 for each spin, with U = 3 eV on Cu and 1.7 eV on Mn: Cu, majority 1.00 × 4, 0.99 and minority 1.00 × 4, 0.46; Mn, majority 1.00 × 3, 0.99, 0.94 and minority 0.12, 0.10, 0.03 × 2, 0.02.", "The electrons with a U may settle in several states, and this is the lowest that a search found in this cell.", "The band gap is indirect, from a point near k = (0, 0.77, 0.5) to the zone-boundary point k = (0, 0, 0.5). Both edges of the gap belong to the majority spin. The least direct gap within one spin lies at the zone-boundary point k = (0, 0, 0.5). Here k is in the reciprocal axes of the conventional cell."]}, "run_times": {"relaxation_and_ground_state": ["The learned potential PET-OMat, first guess at the structure, which DFT may not use (12 atoms): 11 s on 4 vCPUs (AMD EPYC).", "r²SCAN+U+rVV10 single point, 4 runs (12 atoms, spin-polarised): from 14 s (18 k-points, light settings) to 29 s (32 k-points) on 4 vCPUs (Intel Xeon), summing to 91 s.", "r²SCAN+U+rVV10 single point, 17 runs (spin-polarised): from 9 s (12 atoms, 72 k-points, light settings) to 34 s (24 atoms, 64 k-points) on 16 vCPUs (Intel Xeon), summing to 5.4 min.", "r²SCAN+U+rVV10 search for the lowest filling of the orbitals, 2 runs (12 atoms, spin-polarised, light settings): 51 s (8 k-points) and 1.9 min (16 k-points) on 4 vCPUs (Intel Xeon).", "r²SCAN+U+rVV10 relaxation, 4 runs (spin-polarised): from 14 s (12 atoms, 75 k-points, 2 steps) to 58 s (12 atoms, 147 k-points, 12 steps) on 16 vCPUs (Intel Xeon), summing to 2.3 min.", "r²SCAN+U+rVV10 single point with band energies, 3 runs (12 atoms, 128 k-points, spin-polarised): from 18 s (bands at 34 k-points) to 53 s (bands at 126 k-points) on 16 vCPUs (Intel Xeon), summing to 94 s.", "Together these used 2.8 vCPU-hours."]}}